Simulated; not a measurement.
{"formula": "In1.792La0.208O3", "space_group": "Ia-3", "property": "random alloy", "of": {"alloy": "(In1-xLax)2O3", "x": 0.104}, "method": {"name": "r²SCAN on a special quasirandom cell of 120 atoms, at 0 K and without the entropy of mixing; the gap is HSE06's without spin–orbit coupling, self-consistent on one k-point, plus what a dense mesh adds in the end members, and with degenerate band edges averaged", "program": "The DFT code, and icet 4.0 for the arrangement", "known_error": "In our tests on 31 oxides and halides of Zn, Cd, Ga, In, Ge, Sn or Sb, HSE06's gap was nearly always narrower than the measured one, by 0.55 eV on average; in 15 alloys, mostly of tetrahedral semiconductors, its bowing was 0.2 eV off on average."}, "notes": ["In our tests two codes' mixing energies differed by up to 1.3 meV per atom, which here would be 0.03 eV in the interaction parameter.", "The distances are means over each shared site's 6 nearest atoms.", "La is spread evenly over 2 kinds of site, though real atoms may prefer one.", "Our list of phases has no other structure of this formula, so none was compared."], "structure": {"cell": {"a": 10.284}, "sites": [[{"In": 0.896, "La": 0.104}, "8a", 0, 0, 0], [{"In": 0.896, "La": 0.104}, "24d", 0.283, 0, 0.25], ["O", "48e", 0.0958, 0.1402, 0.6314]], "relaxed_in": "r²SCAN", "starting_structure": "one between the relaxed In2O3 and La2O3, both begun in the structure of In2O3, which is a measured one from the Crystallography Open Database"}, "values": {"band_gap_eV": 2.76, "band_gap_with_spin_orbit_eV": 2.75, "gap_type": "direct", "valence_top_at": "Γ", "conduction_bottom_at": "Γ", "bowing_at_this_x_eV": 1.09, "end_members_gaps_in_this_structure_eV": {"In2O3": 2.6, "La2O3": 4.92}, "mixing_energy_meV_per_atom": 33.4, "interaction_parameter_eV_per_shared_site": 0.894, "formation_energy_eV_per_atom": -2.008, "density_g_per_cm3": 6.91, "volume_Å3_per_atom": 13.59, "volume_above_vegards_law_percent": 0.0, "mean_nearest_neighbour_distances_Å": {"In–O": 2.2, "La–O": 2.38}}, "ground_state": {"method": "r²SCAN", "program": "dft", "energy_above_hull_meV_per_atom": 40}, "notes_on_the_results": {"notes": ["The bowing is of the gap at Γ, which is 2.60 eV in In2O3 and 5.09 in La2O3.", "Among measured and predicted phases the hull is of In2O3 (Ia-3) and LaInO3 (Pnma), and lies 7 meV per atom below the end members in this structure, from which the mixing energy is taken.", "The structure is the supercell's average, in In2O3's symmetry, and the atoms lie up to 0.32 Å from its sites. A learned potential took the relaxation's first steps, and DFT finished it.", "The formation energy is relative to tetragonal In, double hcp La and O₂ molecules."]}, "run_times": {"this_property": ["The learned potential PET-MAD, first guess at the structure, which DFT may not use, 2 runs (40 atoms): 12 to 16 s each on 4 vCPUs (Intel Xeon).", "r²SCAN single point, 4 runs (40 atoms): from 15 s (24 k-points) to 81 s (2×2×2 k-mesh, spin-polarised) on 4 vCPUs, summing to 2.7 min.", "r²SCAN single point (40 atoms, 5×5×5 k-mesh): 3 s on one H100 GPU.", "r²SCAN single point, 2 runs (40 atoms): 10 s (4×4×4 k-mesh) and 31 s (3×3×3 k-mesh, spin-polarised) on 16 vCPUs.", "r²SCAN relaxation (40 atoms, 3×3×3 k-mesh, 6 steps): 6 s on one H100 GPU.", "r²SCAN relaxation, 4 runs: from 10 s (40 atoms, 2×2×2 k-mesh, 2 steps) to 17 min (120 atoms, 2×2×2 k-mesh, 6 steps) on 16 vCPUs, summing to 20 min.", "r²SCAN single point with band energies (40 atoms, 3×3×3 k-mesh, bands at 25 k-points): 3 s on one H100 GPU.", "r²SCAN single point with band energies, 3 runs (40 atoms): from 14 s (3×3×3 k-mesh, bands at 2 k-points) to 2.5 min (3 k-points, bands at 3 k-points) on 4 vCPUs (Intel Xeon), summing to 3.9 min.", "r²SCAN single point with band energies, 4 runs: from 11 s (40 atoms, 3×3×3 k-mesh, bands at 14 k-points) to 10 min (120 atoms, 1 k-point, bands at 14 k-points) on 16 vCPUs, summing to 11 min.", "The learned potential PET-MAD, relaxations of the shaken end members, with the choice of their supercell (120 atoms): 73 s on 4 vCPUs (Intel Xeon).", "HSE06 single point with band energies (40 atoms, 3×3×3 k-mesh, bands at 3 k-points): 6.0 min on 32 vCPUs (Intel Xeon).", "HSE06 single point with band energies, 3 runs (40 atoms, bands at 3 k-points): from 1.9 min to 5.2 min (both of those: 3 k-points) on 16 vCPUs (Intel Xeon), summing to 11 min.", "icet and the learned potential PET-MAD, search for a special quasirandom structure, and its relaxation to start DFT from (120 atoms): 58 s on 4 vCPUs (Intel Xeon).", "r²SCAN+SOC single point with band energies, 2 runs (40 atoms, 3 k-points, bands at 3 k-points): 5.1 to 34 min each on 4 vCPUs (Intel Xeon).", "r²SCAN+SOC single point with band energies (120 atoms, 1 k-point, bands at 1 k-point): 29 min on 16 vCPUs (Intel Xeon).", "HSE06 single point with unfolded bands, 2 runs (120 atoms, 1 k-point): 20 min (bands at 2 k-points) and 46 min (bands at 1 k-point) on 16 vCPUs.", "Together these used 43 vCPU-hours and 11 s of an H100.", "Its runs, timed or not, include those on its pure end members."]}}